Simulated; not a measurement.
{"material": "amorphous Ta₀.₉Al₀.₁O₂.₄ on GaAs", "family": "amorphous insulators on silicon, germanium and other cubic channels", "design": {"channel": "GaAs", "host": "Ta", "guest": "Al", "share": 0.1, "nitrogen": 0}, "what": "one periodic stack of amorphous Ta₀.₉Al₀.₁O₂.₄ and GaAs(001), with two interfaces", "formula": "Al4Ga48Ta34As40O103", "method": "A stack is periodic, with two abrupt interfaces on GaAs(001), and has no native oxide, interlayer, hydrogen or fixed charge. Both of the channel's faces end in Ga. The insulator has just enough extra anions to take the electrons of the faces' cut bonds. The insulator was melted and quenched between the faces by the learned potential PET-MAD, with every mass set to 25 u, under restraints that keep the channel whole, its back bonds free of anions, the anions apart and the film unpolarised. Then r²SCAN relaxed it for up to about eight steps at one k-point, with the channel's inner planes held, and lined up the two sides by the potentials at their atoms. The insulator's edges are medians over 6 cells of the glass alone, which PET-MAD quenched and r²SCAN relaxed. They are from PBE0 with 1/ε∞ of exact exchange, in one snapshot of PET-MAD's zero-point and 300 K vibrations. The channel's edges are HSE06's at r²SCAN's lattice, with the valence edge raised as spin–orbit coupling raises r²SCAN's. The code is our DFT code, but for the channel's lattice and spin–orbit shift and the glass's ε∞, which are VASP's.", "check_against_measurements": {"summary": "This method failed its check, against internal photoemission from one group on 12 channels and photoemission from seven groups on silicon. Between channels, a change in the insulator's conduction edge over the channel's valence edge was 0.68 eV off (root mean square), where 0.5 was allowed and predicting no change gives 0.70. A change of insulator was 0.69 eV off for electrons, against 0.64, and 0.87 for holes, against 0.92. Without silica, both were about twice as far off as predicting no change. Against internal photoemission, the conduction edges of insulators other than silica lay 0.5 eV too low on silicon, on average, and 0.5 eV too high on germanium. Barriers for holes were 0.7 eV too high on average, and Al₂O₃'s and HfO₂'s on silicon 0.9 to 2.3 eV too high. Nine of the alloy channels weren't compared, SiGe among them. The channel's gap, which the barrier for electrons subtracts, is unchecked, as are the density, the permittivity and the bonds.", "properties": {}}, "caveats": ["The potential feels no long-range field, and it sets where the ions near the interface end up, and so the interface's dipole. Melting eight pairs again in r²SCAN moved their mean barriers by up to 0.7 eV, and the standard errors leave that out.", "A stack has a gap if r²SCAN gives it over 0.3 eV at its one k-point. The others are averaged in, and the mean is unsound if they are the majority.", "By our own rule, a cell is partly crystallised if its cations' strongest Bragg peak is over half a perfect crystal's. Glassy ones have 0.15 to 0.4 of it, and some lie between.", "The hybrid's gaps of these glasses can miss those of real films by about 2 eV either way. Silica's is 9.9 eV against a measured 8.9 (Afanas'ev and Stesmans, 2000)."], "this_stack": {"electron_barrier_ev": 1.035, "hole_barrier_ev": 3.478, "r2scan_gap_at_one_k_point_ev": 1.755}, "mean_of_all_stacks": {"electron_barrier_ev": 1.259, "hole_barrier_ev": 3.256, "percent_with_a_gap": 100.0}, "partly_crystallised": false, "strongest_bragg_peak_of_the_cations": 0.243, "mean_atom_of_the_channel_faces": {"bonds_to_insulator_anions": 2.0, "bonds_to_insulator_cations": 0.062, "bonds_along_the_face": 0.0, "share_with_under_four_bonds": 0.062}, "largest_force_left_ev_angstrom": 0.265, "quench_ps": 13.8, "structure_from_learned_potential": {"lattice_angstrom": [[11.336, 0.0, 0.0], [0.0, 11.336, 0.0], [0.0, 0.0, 33.703]], "sites_fractional": [["Ga", 0.0168, 0.0294, 0.414], ["Ga", 0.233, 0.2458, 0.4123], ["Ga", 0.9723, 0.4785, 0.4254], ["Ga", 0.2744, 0.7813, 0.4189], ["Ga", 0.4886, 0.985, 0.4226], ["Ga", 0.7733, 0.2747, 0.413], ["Ga", 0.5123, 0.5316, 0.4178], ["Ga", 0.7154, 0.7304, 0.4191], ["As", 0.1189, 0.3885, 0.3777], ["As", 0.3821, 0.1276, 0.3796], ["As", 0.1283, 0.881, 0.3781], ["As", 0.3739, 0.637, 0.3764], ["As", 0.6196, 0.3826, 0.3786], ["As", 0.8794, 0.1335, 0.3729], ["As", 0.623, 0.8804, 0.3778], ["As", 0.8751, 0.6288, 0.3825], ["Ga", 0.0061, 0.257, 0.3341], ["Ga", 0.2544, 0.0035, 0.3363], ["Ga", 0.0002, 0.7494, 0.3381], ["Ga", 0.2512, 0.5048, 0.3362], ["Ga", 0.5039, 0.2533, 0.3366], ["Ga", 0.7517, 0.0023, 0.3358], ["Ga", 0.5018, 0.7554, 0.3349], ["Ga", 0.7522, 0.5045, 0.3378], ["As", 0.125, 0.125, 0.2943], ["As", 0.375, 0.375, 0.2943], ["As", 0.125, 0.625, 0.2943], ["As", 0.375, 0.875, 0.2943], ["As", 0.625, 0.125, 0.2943], ["As", 0.875, 0.375, 0.2943], ["As", 0.625, 0.625, 0.2943], ["As", 0.875, 0.875, 0.2943], ["Ga", 0.0, 0.0, 0.2523], ["Ga", 0.25, 0.25, 0.2523], ["Ga", 0.0, 0.5, 0.2523], ["Ga", 0.25, 0.75, 0.2523], ["Ga", 0.5, 0.0, 0.2523], ["Ga", 0.75, 0.25, 0.2523], ["Ga", 0.5, 0.5, 0.2523], ["Ga", 0.75, 0.75, 0.2523], ["As", 0.125, 0.375, 0.2102], ["As", 0.375, 0.125, 0.2102], ["As", 0.125, 0.875, 0.2102], ["As", 0.375, 0.625, 0.2102], ["As", 0.625, 0.375, 0.2102], ["As", 0.875, 0.125, 0.2102], ["As", 0.625, 0.875, 0.2102], ["As", 0.875, 0.625, 0.2102], ["Ga", 0.0, 0.25, 0.1682], ["Ga", 0.25, 0.0, 0.1682], ["Ga", 0.0, 0.75, 0.1682], ["Ga", 0.25, 0.5, 0.1682], ["Ga", 0.5, 0.25, 0.1682], ["Ga", 0.75, 0.0, 0.1682], ["Ga", 0.5, 0.75, 0.1682], ["Ga", 0.75, 0.5, 0.1682], ["As", 0.125, 0.125, 0.1261], ["As", 0.375, 0.375, 0.1261], ["As", 0.125, 0.625, 0.1261], ["As", 0.375, 0.875, 0.1261], ["As", 0.625, 0.125, 0.1261], ["As", 0.875, 0.375, 0.1261], ["As", 0.625, 0.625, 0.1261], ["As", 0.875, 0.875, 0.1261], ["Ga", 0.995, 0.9995, 0.0823], ["Ga", 0.2414, 0.2625, 0.0847], ["Ga", 0.0043, 0.4969, 0.0832], ["Ga", 0.2489, 0.7522, 0.0832], ["Ga", 0.4918, 0.0031, 0.0866], ["Ga", 0.756, 0.253, 0.0823], ["Ga", 0.495, 0.5031, 0.083], ["Ga", 0.7484, 0.7541, 0.0855], ["As", 0.1088, 0.3618, 0.0407], ["As", 0.3659, 0.1292, 0.0463], ["As", 0.1158, 0.8661, 0.0402], ["As", 0.3669, 0.6248, 0.0397], ["As", 0.6308, 0.3857, 0.0402], ["As", 0.8795, 0.1289, 0.0383], ["As", 0.6119, 0.8726, 0.0473], ["As", 0.8763, 0.6338, 0.0436], ["Ga", 0.0063, 0.1714, 0.9769], ["Ga", 0.2299, 0.0138, 0.0051], ["Ga", 0.0099, 0.7224, 0.9939], ["Ga", 0.2197, 0.502, 0.0024], ["Ga", 0.5266, 0.2203, 0.0121], ["Ga", 0.714, 0.0218, 0.0096], ["Ga", 0.5221, 0.7285, 0.0026], ["Ga", 0.751, 0.525, 0.9996], ["O", 0.2052, 0.7299, 0.4656], ["Ta", 0.8965, 0.1488, 0.5347], ["Ta", 0.1047, 0.0652, 0.7185], ["Ta", 0.6517, 0.3102, 0.6466], ["O", 0.5836, 0.1422, 0.5547], ["O", 0.9177, 0.8744, 0.8768], ["O", 0.0852, 0.5803, 0.974], ["O", 0.5264, 0.2552, 0.7987], ["Ta", 0.7114, 0.5602, 0.7625], ["Ta", 0.1844, 0.1733, 0.4917], ["O", 0.698, 0.1645, 0.4452], ["O", 0.4755, 0.4785, 0.5426], ["O", 0.2328, 0.564, 0.525], ["O", 0.4615, 0.0601, 0.6933], ["O", 0.2606, 0.999, 0.8396], ["Ta", 0.0431, 0.7754, 0.8923], ["O", 0.506, 0.6496, 0.8809], ["O", 0.3776, 0.8756, 0.7259], ["O", 0.9209, 0.406, 0.8832], ["O", 0.6238, 0.3556, 0.5928], ["O", 0.0133, 0.1497, 0.6767], ["O", 0.6162, 0.1249, 0.9841], ["O", 0.0454, 0.5312, 0.4712], ["O", 0.7167, 0.3354, 0.8352], ["O", 0.0147, 0.9155, 0.6999], ["O", 0.6309, 0.1239, 0.7462], ["Ta", 0.9932, 0.4677, 0.9333], ["O", 0.8189, 0.7996, 0.548], ["O", 0.4696, 0.8085, 0.8236], ["Al", 0.2552, 0.5896, 0.7407], ["O", 0.3244, 0.2094, 0.6467], ["O", 0.4806, 0.7978, 0.6679], ["Ta", 0.7955, 0.4633, 0.8551], ["O", 0.9997, 0.6219, 0.896], ["O", 0.348, 0.2503, 0.7336], ["O", 0.086, 0.7425, 0.5524], ["Ta", 0.0932, 0.7774, 0.6872], ["O", 0.2743, 0.31, 0.8109], ["O", 0.605, 0.1456, 0.6297], ["O", 0.1555, 0.1229, 0.9771], ["O", 0.7991, 0.2423, 0.6592], ["O", 0.4212, 0.9839, 0.6201], ["O", 0.3198, 0.4592, 0.9617], ["O", 0.7976, 0.671, 0.6264], ["O", 0.4396, 0.1625, 0.8591], ["O", 0.0033, 0.3206, 0.9553], ["Ta", 0.3909, 0.9115, 0.5082], ["Ta", 0.5098, 0.0062, 0.7453], ["O", 0.0023, 0.9818, 0.5374], ["O", 0.2359, 0.0339, 0.69], ["O", 0.6362, 0.6225, 0.9757], ["Ta", 0.3614, 0.92, 0.6695], ["O", 0.7412, 0.8273, 0.463], ["O", 0.8263, 0.5418, 0.8068], ["O", 0.2981, 0.0531, 0.4937], ["O", 0.4226, 0.9266, 0.8928], ["Al", 0.4082, 0.2162, 0.6901], ["O", 0.5958, 0.6154, 0.7242], ["Ta", 0.2346, 0.191, 0.6014], ["O", 0.9765, 0.8714, 0.611], ["O", 0.4064, 0.5125, 0.4605], ["O", 0.1187, 0.2008, 0.7484], ["O", 0.3821, 0.8781, 0.4461], ["Ta", 0.4413, 0.0061, 0.8433], ["Ta", 0.5658, 0.0228, 0.5958], ["O", 0.7757, 0.8597, 0.8097], ["O", 0.9269, 0.0622, 0.945], ["Ta", 0.6782, 0.2449, 0.7842], ["Ta", 0.8543, 0.558, 0.6673], ["Ta", 0.4143, 0.3244, 0.8361], ["Al", 0.232, 0.3106, 0.7589], ["O", 0.775, 0.2452, 0.5203], ["O", 0.4969, 0.7687, 0.9492], ["O", 0.3741, 0.6567, 0.7703], ["Al", 0.6203, 0.8273, 0.8046], ["O", 0.2245, 0.8238, 0.6549], ["O", 0.2935, 0.6711, 0.9279], ["O", 0.4096, 0.0383, 0.7856], ["O", 0.6988, 0.9231, 0.6085], ["O", 0.7007, 0.393, 0.7566], ["O", 0.5301, 0.0197, 0.4768], ["Ta", 0.1019, 0.6586, 0.4995], ["O", 0.3809, 0.2583, 0.5747], ["O", 0.8715, 0.3667, 0.44], ["O", 0.9946, 0.6649, 0.6648], ["O", 0.1999, 0.4548, 0.7481], ["O", 0.9421, 0.9724, 0.4575], ["O", 0.7612, 0.0269, 0.8878], ["Ta", 0.8149, 0.9963, 0.8364], ["Ta", 0.4346, 0.6371, 0.8266], ["Ta", 0.8421, 0.934, 0.9289], ["O", 0.1336, 0.9595, 0.7633], ["O", 0.6196, 0.624, 0.4408], ["O", 0.26, 0.2937, 0.4659], ["Ta", 0.9589, 0.258, 0.6408], ["O", 0.5302, 0.31, 0.6815], ["O", 0.2981, 0.6001, 0.8522], ["O", 0.3252, 0.9126, 0.976], ["O", 0.5862, 0.8583, 0.7519], ["O", 0.2571, 0.8922, 0.5428], ["O", 0.3983, 0.3946, 0.8867], ["O", 0.5005, 0.9366, 0.5482], ["Ta", 0.6232, 0.6756, 0.9188], ["O", 0.8284, 0.5907, 0.7217], ["O", 0.0992, 0.7956, 0.8364], ["O", 0.6031, 0.9845, 0.8263], ["O", 0.1733, 0.0343, 0.6017], ["O", 0.789, 0.1336, 0.8048], ["O", 0.9479, 0.4242, 0.6552], ["O", 0.1796, 0.8587, 0.9098], ["O", 0.7176, 0.4665, 0.6583], ["O", 0.7059, 0.544, 0.8921], ["Ta", 0.3875, 0.5785, 0.5092], ["O", 0.1483, 0.7034, 0.7313], ["Ta", 0.4629, 0.7162, 0.7189], ["O", 0.009, 0.1953, 0.4993], ["Ta", 0.1227, 0.9482, 0.8178], ["O", 0.7792, 0.0262, 0.5173], ["O", 0.35, 0.6192, 0.6983], ["O", 0.1488, 0.4506, 0.9043], ["Ta", 0.2955, 0.5104, 0.9094], ["O", 0.1883, 0.2106, 0.5454], ["O", 0.7189, 0.7933, 0.9052], ["O", 0.4811, 0.4743, 0.8173], ["O", 0.1313, 0.1275, 0.4353], ["O", 0.1132, 0.2903, 0.6175], ["Ta", 0.8248, 0.8153, 0.601], ["Ta", 0.515, 0.3155, 0.5529], ["O", 0.5426, 0.2763, 0.4984], ["Ta", 0.3391, 0.8331, 0.9294], ["O", 0.7466, 0.9094, 0.9718], ["Ta", 0.1072, 0.9011, 0.5697], ["O", 0.964, 0.7486, 0.4868], ["O", 0.6285, 0.6632, 0.7988], ["O", 0.9841, 0.031, 0.8284], ["O", 0.9653, 0.8063, 0.9469], ["Ta", 0.6432, 0.139, 0.4951], ["O", 0.8495, 0.5092, 0.957], ["Ta", 0.8625, 0.8781, 0.493], ["O", 0.4227, 0.7393, 0.5097], ["O", 0.9174, 0.189, 0.5892]]}, "structure_after_r2scan": {"lattice_angstrom": [[11.336, 0.0, 0.0], [0.0, 11.336, 0.0], [0.0, 0.0, 33.703]], "sites_fractional": [["Ga", 0.018, 0.0276, 0.4139], ["Ga", 0.2371, 0.244, 0.4139], ["Ga", 0.9675, 0.4758, 0.4274], ["Ga", 0.2783, 0.768, 0.4191], ["Ga", 0.4898, 0.9802, 0.422], ["Ga", 0.7759, 0.2689, 0.4135], ["Ga", 0.5141, 0.5236, 0.4159], ["Ga", 0.7161, 0.7206, 0.4186], ["As", 0.1199, 0.3874, 0.3803], ["As", 0.3825, 0.1247, 0.3802], ["As", 0.1282, 0.8734, 0.3803], ["As", 0.3775, 0.6325, 0.3747], ["As", 0.6225, 0.3759, 0.3784], ["As", 0.8826, 0.132, 0.3723], ["As", 0.6267, 0.877, 0.3786], ["As", 0.8752, 0.6231, 0.3821], ["Ga", 0.0081, 0.2588, 0.3344], ["Ga", 0.2518, 0.9999, 0.3371], ["Ga", 0.9992, 0.7476, 0.338], ["Ga", 0.2498, 0.5027, 0.3362], ["Ga", 0.5025, 0.2509, 0.3362], ["Ga", 0.7516, 0.0014, 0.3358], ["Ga", 0.5036, 0.756, 0.3346], ["Ga", 0.7513, 0.5015, 0.3373], ["As", 0.125, 0.125, 0.2943], ["As", 0.375, 0.375, 0.2943], ["As", 0.125, 0.625, 0.2943], ["As", 0.375, 0.875, 0.2943], ["As", 0.625, 0.125, 0.2943], ["As", 0.875, 0.375, 0.2943], ["As", 0.625, 0.625, 0.2943], ["As", 0.875, 0.875, 0.2943], ["Ga", 0.0, 0.0, 0.2523], ["Ga", 0.25, 0.25, 0.2523], ["Ga", 0.0, 0.5, 0.2523], ["Ga", 0.25, 0.75, 0.2523], ["Ga", 0.5, 0.0, 0.2523], ["Ga", 0.75, 0.25, 0.2523], ["Ga", 0.5, 0.5, 0.2523], ["Ga", 0.75, 0.75, 0.2523], ["As", 0.125, 0.375, 0.2102], ["As", 0.375, 0.125, 0.2102], ["As", 0.125, 0.875, 0.2102], ["As", 0.375, 0.625, 0.2102], ["As", 0.625, 0.375, 0.2102], ["As", 0.875, 0.125, 0.2102], ["As", 0.625, 0.875, 0.2102], ["As", 0.875, 0.625, 0.2102], ["Ga", 0.0, 0.25, 0.1682], ["Ga", 0.25, 0.0, 0.1682], ["Ga", 0.0, 0.75, 0.1682], ["Ga", 0.25, 0.5, 0.1682], ["Ga", 0.5, 0.25, 0.1682], ["Ga", 0.75, 0.0, 0.1682], ["Ga", 0.5, 0.75, 0.1682], ["Ga", 0.75, 0.5, 0.1682], ["As", 0.125, 0.125, 0.1261], ["As", 0.375, 0.375, 0.1261], ["As", 0.125, 0.625, 0.1261], ["As", 0.375, 0.875, 0.1261], ["As", 0.625, 0.125, 0.1261], ["As", 0.875, 0.375, 0.1261], ["As", 0.625, 0.625, 0.1261], ["As", 0.875, 0.875, 0.1261], ["Ga", 0.9983, 0.996, 0.0826], ["Ga", 0.2447, 0.2573, 0.0844], ["Ga", 0.0037, 0.4965, 0.0842], ["Ga", 0.2519, 0.748, 0.0828], ["Ga", 0.4942, 0.0004, 0.0864], ["Ga", 0.7568, 0.2503, 0.0827], ["Ga", 0.4957, 0.501, 0.0829], ["Ga", 0.7496, 0.7527, 0.0855], ["As", 0.1026, 0.3548, 0.0431], ["As", 0.3676, 0.121, 0.0444], ["As", 0.1155, 0.8584, 0.0399], ["As", 0.3681, 0.6192, 0.0377], ["As", 0.6285, 0.3784, 0.0405], ["As", 0.881, 0.1233, 0.0389], ["As", 0.6121, 0.8673, 0.0466], ["As", 0.8762, 0.6312, 0.0435], ["Ga", 0.0131, 0.1566, 0.9798], ["Ga", 0.2362, 0.9972, 0.004], ["Ga", 0.0119, 0.7131, 0.9932], ["Ga", 0.2126, 0.4927, 0.0049], ["Ga", 0.5298, 0.2114, 0.0112], ["Ga", 0.7185, 0.0137, 0.0096], ["Ga", 0.5268, 0.7225, 0.001], ["Ga", 0.7499, 0.5158, 0.0016], ["O", 0.2334, 0.688, 0.4655], ["Ta", 0.9056, 0.139, 0.5341], ["Ta", 0.1131, 0.0446, 0.7158], ["Ta", 0.6602, 0.2974, 0.6435], ["O", 0.5793, 0.1337, 0.5534], ["O", 0.9432, 0.8762, 0.8755], ["O", 0.0825, 0.5718, 0.974], ["O", 0.5504, 0.2392, 0.8131], ["Ta", 0.7243, 0.551, 0.7623], ["Ta", 0.1885, 0.1627, 0.4917], ["O", 0.7036, 0.1556, 0.4456], ["O", 0.4742, 0.474, 0.5374], ["O", 0.2347, 0.5498, 0.5262], ["O", 0.4746, 0.044, 0.6962], ["O", 0.2478, 0.9563, 0.8384], ["Ta", 0.0355, 0.7397, 0.8865], ["O", 0.5246, 0.6554, 0.8776], ["O", 0.3835, 0.8584, 0.7262], ["O", 0.9257, 0.3803, 0.887], ["O", 0.621, 0.3467, 0.5906], ["O", 0.0153, 0.1305, 0.6769], ["O", 0.6236, 0.1187, 0.9838], ["O", 0.0269, 0.5335, 0.4757], ["O", 0.7535, 0.3442, 0.8326], ["O", 0.0239, 0.8936, 0.6979], ["O", 0.6288, 0.126, 0.7506], ["Ta", 0.9907, 0.4481, 0.9353], ["O", 0.8396, 0.7824, 0.5449], ["O", 0.4635, 0.7957, 0.8211], ["Al", 0.2635, 0.5684, 0.7403], ["O", 0.348, 0.1877, 0.6438], ["O", 0.4906, 0.78, 0.6684], ["Ta", 0.8239, 0.4743, 0.857], ["O", 0.9461, 0.6024, 0.8841], ["O", 0.363, 0.2388, 0.7317], ["O", 0.0904, 0.7286, 0.5541], ["Ta", 0.1071, 0.7575, 0.6862], ["O", 0.2776, 0.2886, 0.8093], ["O", 0.6224, 0.1323, 0.6274], ["O", 0.1625, 0.1102, 0.9775], ["O", 0.8083, 0.2334, 0.658], ["O", 0.4418, 0.9677, 0.6215], ["O", 0.2919, 0.4216, 0.9634], ["O", 0.8115, 0.6602, 0.6253], ["O", 0.4165, 0.134, 0.8587], ["O", 0.0182, 0.3063, 0.9574], ["Ta", 0.3995, 0.9014, 0.5061], ["Ta", 0.5149, 0.9987, 0.7512], ["O", 0.0114, 0.9754, 0.5367], ["O", 0.2456, 0.0224, 0.6876], ["O", 0.6369, 0.6114, 0.9753], ["Ta", 0.3764, 0.9062, 0.6705], ["O", 0.7633, 0.8029, 0.4634], ["O", 0.8387, 0.5477, 0.8048], ["O", 0.3081, 0.0474, 0.4941], ["O", 0.4157, 0.9046, 0.89], ["Al", 0.4252, 0.1982, 0.6887], ["O", 0.608, 0.6075, 0.7234], ["Ta", 0.2464, 0.1755, 0.6007], ["O", 0.985, 0.8637, 0.6099], ["O", 0.406, 0.4958, 0.457], ["O", 0.1327, 0.1755, 0.7477], ["O", 0.3824, 0.8721, 0.4453], ["Ta", 0.4229, 0.9807, 0.8392], ["Ta", 0.5785, 0.0102, 0.5933], ["O", 0.7652, 0.85, 0.8139], ["O", 0.9382, 0.0496, 0.9454], ["Ta", 0.69, 0.2402, 0.7889], ["Ta", 0.8652, 0.5445, 0.6651], ["Ta", 0.4094, 0.3008, 0.8387], ["Al", 0.2423, 0.2892, 0.7568], ["O", 0.779, 0.2319, 0.5214], ["O", 0.5157, 0.7738, 0.9478], ["O", 0.3784, 0.6356, 0.7713], ["Al", 0.6143, 0.8122, 0.8025], ["O", 0.2406, 0.8073, 0.6559], ["O", 0.3466, 0.6327, 0.9364], ["O", 0.3855, 0.0279, 0.7823], ["O", 0.7119, 0.9103, 0.6045], ["O", 0.7004, 0.3878, 0.7581], ["O", 0.5377, 0.0065, 0.4764], ["Ta", 0.1109, 0.6495, 0.5007], ["O", 0.3777, 0.259, 0.5712], ["O", 0.8673, 0.3638, 0.4422], ["O", 0.0107, 0.6464, 0.6626], ["O", 0.2064, 0.4338, 0.7476], ["O", 0.9314, 0.9859, 0.4571], ["O", 0.7695, 0.0077, 0.887], ["Ta", 0.8316, 0.9801, 0.8369], ["Ta", 0.4393, 0.6187, 0.8272], ["Ta", 0.8557, 0.9202, 0.9295], ["O", 0.1523, 0.9268, 0.7575], ["O", 0.6142, 0.6205, 0.4406], ["O", 0.2628, 0.2877, 0.4685], ["Ta", 0.9684, 0.2429, 0.6405], ["O", 0.5448, 0.2953, 0.6803], ["O", 0.31, 0.5899, 0.8573], ["O", 0.3118, 0.8878, 0.9706], ["O", 0.5896, 0.8448, 0.7505], ["O", 0.259, 0.8768, 0.5379], ["O", 0.3813, 0.3647, 0.8894], ["O", 0.505, 0.924, 0.5478], ["Ta", 0.6355, 0.6655, 0.9183], ["O", 0.8386, 0.5763, 0.7194], ["O", 0.0838, 0.756, 0.8305], ["O", 0.5776, 0.9771, 0.8134], ["O", 0.1902, 0.0145, 0.6013], ["O", 0.7923, 0.1203, 0.8089], ["O", 0.959, 0.4093, 0.6543], ["O", 0.1888, 0.7746, 0.9054], ["O", 0.7295, 0.4536, 0.6551], ["O", 0.7107, 0.5286, 0.8924], ["Ta", 0.3828, 0.5733, 0.5036], ["O", 0.1568, 0.6823, 0.731], ["Ta", 0.4712, 0.701, 0.7188], ["O", 0.0126, 0.1935, 0.4982], ["Ta", 0.1208, 0.9063, 0.8104], ["O", 0.785, 0.0141, 0.5187], ["O", 0.3602, 0.5993, 0.6991], ["O", 0.1359, 0.4841, 0.9032], ["Ta", 0.2939, 0.4897, 0.9135], ["O", 0.1831, 0.1881, 0.5468], ["O", 0.7433, 0.7749, 0.907], ["O", 0.476, 0.4531, 0.8215], ["O", 0.1374, 0.1198, 0.436], ["O", 0.1294, 0.2708, 0.6215], ["Ta", 0.8375, 0.8019, 0.5979], ["Ta", 0.5136, 0.314, 0.5494], ["O", 0.5506, 0.267, 0.4965], ["Ta", 0.3491, 0.8016, 0.9274], ["O", 0.7628, 0.9005, 0.9729], ["Ta", 0.1165, 0.8904, 0.5682], ["O", 0.0089, 0.7747, 0.4828], ["O", 0.6278, 0.6484, 0.7982], ["O", 0.992, 0.0047, 0.8165], ["O", 0.9721, 0.7858, 0.9431], ["Ta", 0.65, 0.1287, 0.4952], ["O", 0.8508, 0.4927, 0.9597], ["Ta", 0.8771, 0.8729, 0.4918], ["O", 0.4331, 0.7308, 0.5077], ["O", 0.9288, 0.1804, 0.5886]]}, "definitions": "The barrier for holes is the channel's valence edge less the insulator's, and that for electrons is the insulator's conduction edge less the channel's. By our own rule, the glass's valence edge passes over one filled level for every 20 anions, which in oxides usually puts it 0.2 to 0.7 eV under the highest, and with nitrogen can put it further. Its conduction edge passes over up to as many empty levels that are spread over fewer than ten atoms.", "run_times": ["r²SCAN and HSE06 on the channel's crystal in our DFT code (8 atoms): 46 s on 16 vCPUs (Intel Xeon).", "melt, quench and vibrations of the glass with PET-MAD, 6 runs (102 atoms): 797 to 1,451 s each on 4 vCPUs (AMD EPYC, Intel Xeon).", "r²SCAN relaxation of the glass in our DFT code, 6 runs (102 atoms): 92 to 294 s each on 16 vCPUs (AMD EPYC).", "levels of the glass in our DFT code, once with HSE06 and twice with dielectric-dependent PBE0, 6 runs (102 atoms): 207 to 438 s each on 16 vCPUs (AMD EPYC, Intel Xeon).", "melt and quench of the insulator on the channel with PET-MAD, 10 runs (229 atoms): 661 to 1,435 s each on 16 vCPUs (AMD EPYC, Intel Xeon).", "r²SCAN relaxation of the stack in our DFT code, 10 runs (229 atoms): 190 to 694 s each on 16 vCPUs (AMD EPYC, Intel Xeon)."]}